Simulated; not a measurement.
{"formula": "BiInSeS2", "space_group": "P2_1/m", "property": "electric field gradients and quadrupole couplings", "method": {"name": "r²SCAN+rVV10", "program": "dft", "known_error": "In our tests on 74 crystals, 83 quadrupole couplings of various elements lay typically 10% from the measured ones, and within 25% four times in five, though small ones can be far off."}, "notes": ["The gradients are for atoms at rest. Vzz is the tensor's principal value of largest size. A coupling is the size of eQVzz/h, for the isotope's tabulated quadrupole moment Q (Stone, IAEA, INDC(NDS)-0833, 2021, and for Bi arXiv:2503.19488). A site's number counts its element's sites in the structure's order. The gradients are calculated with harder PAW data than usual, which can change the gradients at elements other than Bi by about a tenth.", "Spin–orbit coupling is left out, which can move the gradients at and beside Bi and In. In our tests it moved some heavy elements' by next to nothing, and Bi's in Bi₂Se₃ by over half.", "The remaining notes are on the crystal's structure and ground state.", "Without spin–orbit coupling, the gap in r²SCAN+rVV10 of a compound of Pb, Bi or Po can be far wider than the real one, as it is in PbTe and Bi₂Te₃.", "With spin–orbit coupling a gap in r²SCAN+rVV10 is usually too narrow, so it needn't be nearer the real one than the gap without."], "caution": "Some of these results are doubtful; see the notes after them.", "values": {"sites": {"Bi": {"Vzz_1e21_V_per_m2": 9.87, "asymmetry": 0.49, "Vzz_axis": "at 41° to its shortest bond (to S)", "isotope": "209Bi", "quadrupole_coupling_size_MHz": 101, "highest_NQR_line_MHz": 16.4}, "In": {"Vzz_1e21_V_per_m2": -5.54, "asymmetry": 0.99, "isotope": "115In", "quadrupole_coupling_size_MHz": 103, "highest_NQR_line_MHz": 15.8}, "Se": {"Vzz_1e21_V_per_m2": 2.57, "asymmetry": 0.07}, "S1": {"Vzz_1e21_V_per_m2": -3.62, "asymmetry": 0.34, "isotope": "33S", "quadrupole_coupling_size_MHz": 6.08, "highest_NQR_line_MHz": 3.1}, "S2": {"Vzz_1e21_V_per_m2": -1.69, "asymmetry": 0.02, "isotope": "33S", "quadrupole_coupling_size_MHz": 2.83, "highest_NQR_line_MHz": 1.42}}}, "structure": {"cell": {"a": 6.609, "b": 3.978, "c": 9.954, "beta": 92.11}, "sites": [["Bi", "2e", 0.1137, 0.25, 0.3564], ["In", "2e", 0.7354, 0.25, 0.9876], ["Se", "2e", 0.0738, 0.25, 0.8434], ["S", "2e", 0.4312, 0.25, 0.145], ["S", "2e", 0.7561, 0.25, 0.4747]], "relaxed_in": "r²SCAN+rVV10", "starting_structure": "a calculated one, made by putting other elements into a structure from the Materials Project or the Crystallography Open Database and relaxing it with the learned potential PET-OMat"}, "ground_state": {"method": "r²SCAN+rVV10", "program": "dft", "energy_above_hull_meV_per_atom": 46, "magnetic_order": "none"}, "notes_on_the_results": {"notes": ["By Löwdin's projections, Bi's p orbital along the axis of Vzz holds 0.70 electrons, and the two across it 0.74 each on average. These counts move charge from anions to cations, so they compare only between sites with like neighbours, and to about 0.03 electron. In our tests an imbalance of under 0.2 electron followed the gradient poorly.", "Where the asymmetry is near 1, Vzz's sign and axis say little."]}, "run_times": {"this_property": ["r²SCAN+rVV10 single point with electric field gradients (10 atoms, 150 k-points, 800 eV cutoff): 26 s on 16 vCPUs (AMD EPYC).", "r²SCAN+rVV10 single point (10 atoms, 150 k-points): 13 s on 16 vCPUs (AMD EPYC).", "Together these used 10 vCPU-minutes."]}}